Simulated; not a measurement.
{"formula": "HfTi5Ru4", "space_group": "P4/mmm", "property": "Bader charges", "method": {"name": "r²SCAN, with Bader's analysis of the density", "program": "our DFT code", "known_error": "In our tests on over 100 crystals, our DFT code's and VASP's mean charges of an element differed by 0.01 e in the median, and by about 0.3 e at most, in perchlorates, where our DFT code's match a calculation with all the electrons."}, "notes": ["Sites are numbered by element in the order of the structure's list, and are given only where an element's atoms differ by 0.05 e or more.", "A Bader charge is not an oxidation state: in a salt it's usually smaller, and in an alloy it also counts how the atoms share the space.", "Our own script averages the atoms' charges, and gives any maximum of the density on a bond between two like atoms of a non-metal or metalloid to those atoms.", "Electrons between the atoms, as in an electride, count as an atom's unless the density has a maximum there.", "The values leave out spin–orbit coupling."], "structure": {"cell": {"a": 3.078, "c": 16.234}, "sites": [["Hf", "1a", 0, 0, 0], ["Ti", "1d", 0.5, 0.5, 0.5], ["Ti", "2h", 0.5, 0.5, 0.1243], ["Ti", "2h", 0.5, 0.5, 0.3114], ["Ru", "2g", 0, 0, 0.2168], ["Ru", "2g", 0, 0, 0.4058]], "relaxed_in": "r²SCAN", "starting_structure": "a calculated one from the Alexandria database"}, "values": {"mean_charges_e": {"Hf": -0.25, "Ti": 1.27, "Ru": -1.52}, "charges_of_unlike_sites_e": {"Ti1": 1.45, "Ti2": 1.01, "Ti3": 1.44, "Ru1": -1.59, "Ru2": -1.46}, "mean_basin_volumes_Å3": {"Hf": 21.9, "Ti": 10.1, "Ru": 20.3}}, "ground_state": {"method": "r²SCAN", "program": "our DFT code", "energy_above_hull_meV_per_atom": 37, "magnetic_order": "none"}, "run_times": {"this_property": ["Our DFT code, r²SCAN single point with Bader charges (10 atoms, 576 k-points): 33 s on 4 vCPUs (AMD EPYC)."]}}